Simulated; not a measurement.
{"material": "amorphous SiO₂/largely crystalline HfO₂ with an oxide layer of 75% C and 25% La", "family": "dipole layers between amorphous silica and largely crystalline hafnia", "design": {"dopant": "La", "codopant": "C", "share": 75}, "added_cations_1e14_per_cm2": {"C": 5.44, "La": 1.81}, "method": "Learned potentials made this structure. NEP89 quenched the two films, and PET-MAD relaxed them, and then, with every mass set to 25 u, melted the middle of the stack at 5000 K, held it at 3200 K for 4.5 ps, cooled it to 1400 K in 9 ps and then to 100 K, and relaxed it. r²SCAN at 500 eV (PAW, Γ point, dipole correction) then relaxed it for up to 12 steps, towards 0.12 eV/Å. Atoms tagged 0 stayed where the potentials put them, and those tagged 2 moved as one body. The undoped stacks' and crystalline oxides' values were calculated beforehand in the DFT code, with the same PAW files. A threshold shift is the vacuum step of a blank, which is the same stack with a layer of HfO₂, less this stack's. In trials with C alone, no chain of bonds joined the silica to the hafnia in 12 of 16 cells. The shift of such a cell is that of two separate faces with the oxide between them, and not of a bonded gate stack. About half of the carbon was free CO₂.", "check_against_measurements": "This method missed its check: for six elements, differences between mean shifts were 0.32 V off, where 0.25 was allowed and predicting no change gives 0.44. That supports a large change's direction, and not its size. The other quantities are unchecked.", "limits": "There is no silicon channel, gate metal or fixed charge, and the layer was put at the interface by hand. The potentials have no explicit long-range electrostatics. PET-MAD's energies favour large dipoles more than r²SCAN's do, so it probably exaggerates differences between layers. The slab's free faces can set its gap. The melt's height is fixed by an assumed volume for each oxide, which the added thickness mostly repeats.", "note": "This is one small glass. Its step scatters from glass to glass by 0.6 to 1.2 V, depending on the layer, so only the mean of many is a prediction. A state's shares are as the DFT code divides it among the atoms, and another division would give other shares.", "zero_of_the_shifts": "The blank only adds HfO₂ to HfO₂, which should shift nothing, yet its vacuum step lies 0.26 ± 0.05 V from that of the stack with no layer, for an unknown cause. So the zero of these shifts is unsure by about that much, and those from the blank were mostly more negative than the measured ones.", "r2SCAN": {"vacuum_step_hafnia_less_silica_eV": -0.592, "slab_gap_eV": 4.296, "highest_filled_state_shares": {"O": 0.96, "Si": 0.0, "Hf": 0.02, "C": 0.02, "La": 0.01}, "lowest_empty_state_shares": {"O": 0.41, "Si": 0.11, "Hf": 0.08, "C": 0.04, "La": 0.36}, "threshold_shift_V": -0.967, "largest_force_left_eV_per_angstrom": 0.784, "dopants": {"C": {"effective_coordination_number": 2.32, "oxygen_bond_angstrom": 1.201, "share_of_its_oxygens_on_Si": 0.0, "share_of_its_oxygens_on_Hf": 0.29}, "La": {"effective_coordination_number": 4.96, "oxygen_bond_angstrom": 2.395, "share_of_its_oxygens_on_Si": 0.25, "share_of_its_oxygens_on_Hf": 0.42}}, "Si_O_Si_bridges": 47, "oxygens_on_one_Si": 2, "O_O_bonds": 0}, "structure_from_the_learned_potentials": {"cell_angstrom": [10.5, 10.5, 30.0], "elements": "O O Si O O O O Si Si O O Si O O O Si O O Si Si Si O O Si O O O Si O O Si Si O O O O O Si Si O O O Si Si O O Si O O Si O O O O O O O O O Si O Si Si O O O O Si Si O O Si O Hf O Hf O Hf Hf O O Hf Hf O O O O Hf O O O O O O O Hf O Hf O Hf O Hf O O Hf O O Hf O O O Hf O Hf O O O O O Hf O O O Hf O O O O Hf Hf O Hf Hf Hf O O O Hf O O O O O Hf O O O O O C O O O La O O C La C C O O C O C O O", "tags": "01110100010100111001001000001100110001001010111011101010000110101111011111221112112122221122211211111212211122222222111112111212122112122221122211111111111111111111111", "positions_angstrom": [[2.293, 9.936, 7.102], [7.624, 0.6, 10.117], [5.296, 7.523, 11.933], [2.852, 5.388, 10.72], [10.026, 10.475, 7.307], [9.198, 6.386, 12.062], [7.614, 9.796, 5.998], [3.198, 8.731, 6.508], [0.568, 2.601, 8.575], [3.917, 1.208, 12.356], [9.346, 1.275, 5.21], [3.856, 10.332, 11.468], [1.461, 1.271, 8.583], [9.196, 4.045, 5.342], [5.812, 2.955, 11.746], [6.811, 6.338, 9.614], [6.738, 7.411, 12.695], [6.15, 9.936, 8.154], [1.002, 10.329, 8.001], [7.153, 3.825, 11.565], [3.392, 6.002, 7.384], [3.493, 7.612, 7.66], [4.703, 9.377, 14.99], [0.441, 7.893, 5.707], [5.853, 1.203, 6.192], [0.282, 7.858, 7.349], [1.754, 5.787, 7.45], [6.083, 5.442, 6.649], [7.324, 4.77, 12.876], [4.827, 0.192, 10.202], [0.398, 6.431, 8.159], [9.341, 2.633, 6.131], [7.074, 4.86, 10.287], [3.638, 2.912, 10.316], [2.081, 8.043, 5.435], [0.166, 2.857, 7.033], [4.703, 9.292, 6.026], [2.957, 4.204, 9.621], [6.062, 10.117, 6.537], [10.09, 9.16, 5.126], [3.526, 3.877, 12.754], [6.029, 2.026, 8.653], [3.08, 5.415, 12.342], [9.2, 10.286, 5.902], [0.772, 9.431, 9.32], [1.44, 3.797, 9.198], [0.658, 9.833, 10.87], [9.614, 5.577, 7.563], [10.115, 0.563, 11.17], [4.216, 2.728, 11.832], [9.683, 2.354, 9.378], [6.267, 6.156, 8.092], [5.623, 7.148, 10.383], [4.55, 5.86, 6.182], [2.222, 10.02, 11.356], [10.116, 6.56, 5.195], [7.469, 5.895, 5.876], [5.995, 3.833, 6.653], [8.076, 2.392, 7.11], [6.164, 0.553, 9.343], [4.564, 8.984, 12.079], [9.087, 5.544, 5.987], [8.926, 1.528, 10.541], [3.85, 4.76, 8.353], [10.353, 8.495, 11.469], [4.951, 3.163, 16.644], [8.202, 7.241, 9.824], [9.584, 7.212, 10.709], [6.465, 2.39, 7.135], [8.358, 2.726, 11.501], [0.235, 6.566, 9.751], [7.854, 6.287, 13.094], [6.376, 4.606, 21.188], [1.166, 0.85, 20.841], [4.65, 0.505, 22.865], [8.142, 1.767, 24.444], [9.641, 7.079, 20.435], [1.151, 6.072, 20.668], [2.804, 3.426, 19.494], [6.388, 2.918, 24.872], [2.821, 2.028, 21.104], [3.0, 8.629, 19.421], [9.888, 4.353, 23.341], [2.848, 4.657, 21.187], [4.649, 5.755, 22.859], [9.895, 0.476, 24.818], [1.138, 0.51, 22.86], [4.644, 7.014, 24.441], [4.484, 4.563, 19.211], [1.233, 7.536, 19.169], [9.898, 8.168, 24.87], [8.145, 8.483, 23.057], [4.647, 8.482, 23.052], [6.442, 9.818, 21.248], [4.744, 9.897, 19.396], [4.643, 1.767, 24.444], [8.454, 1.927, 19.01], [4.65, 5.943, 20.664], [9.892, 4.588, 21.23], [8.137, 0.71, 20.661], [8.138, 9.574, 19.313], [1.14, 1.768, 24.442], [9.939, 9.108, 17.345], [1.139, 3.234, 23.051], [1.141, 7.018, 24.437], [2.928, 7.11, 20.934], [2.75, 3.137, 17.216], [9.908, 3.281, 19.585], [6.398, 0.477, 24.815], [4.642, 3.229, 23.049], [2.891, 5.725, 24.803], [9.895, 9.605, 23.344], [8.138, 5.76, 22.86], [2.89, 4.348, 23.338], [8.139, 3.233, 23.053], [1.133, 5.758, 22.857], [8.34, 4.576, 19.113], [6.967, 0.68, 16.23], [6.605, 7.068, 20.66], [6.293, 8.689, 19.56], [4.663, 7.404, 19.132], [2.892, 8.165, 24.869], [6.342, 1.767, 20.568], [4.542, 0.837, 20.756], [9.893, 1.915, 21.079], [6.393, 5.725, 24.817], [3.965, 1.76, 18.953], [6.392, 8.167, 24.874], [2.25, 0.793, 17.6], [6.398, 9.6, 23.346], [8.15, 0.51, 22.862], [10.112, 8.799, 19.408], [8.11, 5.712, 20.774], [6.391, 4.352, 23.343], [2.876, 9.893, 21.17], [9.89, 2.919, 24.87], [2.892, 0.476, 24.811], [8.144, 7.015, 24.445], [2.891, 2.917, 24.869], [2.51, 8.87, 14.456], [1.21, 10.114, 19.244], [1.144, 8.485, 23.047], [9.888, 5.726, 24.813], [2.895, 9.601, 23.344], [3.606, 1.444, 16.125], [9.966, 9.869, 21.158], [8.528, 6.591, 14.487], [1.075, 4.631, 19.255], [10.023, 6.261, 16.75], [0.456, 3.456, 14.199], [6.391, 9.155, 17.188], [0.581, 0.345, 16.499], [4.332, 6.425, 12.612], [0.211, 7.14, 14.118], [10.307, 9.235, 15.178], [1.803, 5.93, 13.131], [3.609, 9.129, 14.741], [6.343, 3.192, 18.708], [3.822, 2.629, 16.625], [6.676, 10.17, 16.693], [2.95, 9.502, 17.554], [7.909, 6.856, 17.482], [8.949, 6.557, 17.077], [1.122, 2.096, 19.061], [10.45, 9.722, 16.333], [0.175, 4.364, 14.875], [0.71, 2.55, 13.535]]}, "structure_after_r2SCAN": {"cell_angstrom": [10.5, 10.5, 30.0], "elements": "O O Si O O O O Si Si O O Si O O O Si O O Si Si Si O O Si O O O Si O O Si Si O O O O O Si Si O O O Si Si O O Si O O Si O O O O O O O O O Si O Si Si O O O O Si Si O O Si O Hf O Hf O Hf Hf O O Hf Hf O O O O Hf O O O O O O O Hf O Hf O Hf O Hf O O Hf O O Hf O O O Hf O Hf O O O O O Hf O O O Hf O O O O Hf Hf O Hf Hf Hf O O O Hf O O O O O Hf O O O O O C O O O La O O C La C C O O C O C O O", "tags": "01110100010100111001001000001100110001001010111011101010000110101111011111221112112122221122211211111212211122222222111112111212122112122221122211111111111111111111111", "positions_angstrom": [[2.293, 9.936, 7.102], [7.634, 0.606, 10.11], [5.313, 7.499, 11.968], [2.885, 5.364, 10.718], [10.026, 10.475, 7.307], [9.212, 6.361, 12.086], [7.614, 9.796, 5.998], [3.198, 8.731, 6.508], [0.568, 2.601, 8.575], [3.94, 1.189, 12.348], [9.346, 1.275, 5.21], [3.874, 10.3, 11.491], [1.461, 1.271, 8.583], [9.196, 4.045, 5.342], [5.852, 2.9, 11.694], [6.819, 6.312, 9.624], [6.753, 7.383, 12.733], [6.15, 9.936, 8.154], [1.002, 10.329, 8.001], [7.176, 3.804, 11.556], [3.392, 6.002, 7.384], [3.493, 7.612, 7.66], [4.865, 7.657, 15.393], [0.441, 7.893, 5.707], [5.853, 1.203, 6.192], [0.282, 7.858, 7.349], [1.754, 5.787, 7.45], [6.083, 5.442, 6.649], [7.314, 4.753, 12.863], [4.848, 0.167, 10.217], [0.398, 6.431, 8.159], [9.341, 2.633, 6.131], [7.093, 4.822, 10.264], [3.648, 2.89, 10.305], [2.081, 8.043, 5.435], [0.166, 2.857, 7.033], [4.703, 9.292, 6.026], [2.969, 4.185, 9.62], [6.062, 10.117, 6.537], [10.09, 9.16, 5.126], [3.609, 3.851, 12.744], [6.029, 2.026, 8.653], [3.112, 5.365, 12.337], [9.2, 10.286, 5.902], [0.812, 9.426, 9.312], [1.449, 3.79, 9.198], [0.672, 9.808, 10.867], [9.614, 5.577, 7.563], [10.137, 0.556, 11.146], [4.256, 2.693, 11.81], [9.684, 2.355, 9.37], [6.267, 6.156, 8.092], [5.633, 7.103, 10.418], [4.55, 5.86, 6.182], [2.24, 9.988, 11.361], [10.116, 6.56, 5.195], [7.469, 5.895, 5.876], [5.995, 3.833, 6.653], [8.076, 2.392, 7.11], [6.167, 0.552, 9.35], [4.597, 8.965, 12.103], [9.087, 5.544, 5.987], [8.943, 1.52, 10.538], [3.85, 4.76, 8.353], [10.329, 8.496, 11.418], [5.444, 2.984, 16.592], [8.204, 7.21, 9.84], [9.589, 7.187, 10.732], [6.465, 2.39, 7.135], [8.398, 2.719, 11.51], [0.232, 6.54, 9.751], [7.876, 6.258, 13.116], [6.835, 4.413, 21.111], [1.598, 0.667, 20.765], [5.094, 0.33, 22.793], [8.586, 1.592, 24.372], [10.057, 6.904, 20.322], [1.592, 5.88, 20.606], [3.223, 3.25, 19.398], [6.832, 2.743, 24.801], [3.254, 1.86, 21.03], [3.452, 8.42, 19.384], [10.332, 4.178, 23.27], [3.271, 4.482, 21.103], [5.093, 5.58, 22.788], [10.339, 0.301, 24.746], [1.582, 0.335, 22.788], [5.088, 6.839, 24.369], [4.942, 4.337, 19.178], [1.683, 7.339, 19.119], [10.341, 7.993, 24.799], [8.589, 8.308, 22.986], [5.091, 8.307, 22.98], [6.943, 9.61, 21.169], [5.196, 9.675, 19.361], [5.087, 1.592, 24.372], [8.902, 1.736, 18.95], [5.098, 5.748, 20.603], [10.335, 4.415, 21.154], [8.577, 0.507, 20.582], [8.591, 9.397, 19.173], [1.583, 1.592, 24.371], [10.472, 8.772, 17.17], [1.583, 3.059, 22.979], [1.585, 6.843, 24.366], [3.376, 6.928, 20.884], [3.264, 3.13, 17.173], [10.351, 3.088, 19.516], [6.842, 0.302, 24.744], [5.086, 3.054, 22.977], [3.335, 5.55, 24.731], [10.339, 9.43, 23.272], [8.582, 5.585, 22.789], [3.334, 4.173, 23.267], [8.583, 3.058, 22.981], [1.577, 5.583, 22.786], [8.782, 4.409, 19.03], [7.554, 0.563, 16.155], [7.041, 6.879, 20.601], [6.756, 8.486, 19.484], [5.106, 7.194, 19.067], [3.336, 7.99, 24.797], [6.751, 1.55, 20.454], [4.948, 0.647, 20.683], [10.332, 1.738, 21.015], [6.836, 5.55, 24.745], [4.277, 1.47, 18.844], [6.836, 7.992, 24.802], [2.756, 0.568, 17.542], [6.842, 9.425, 23.275], [8.594, 0.334, 22.79], [10.56, 8.609, 19.299], [8.553, 5.534, 20.716], [6.834, 4.177, 23.272], [3.308, 9.715, 21.106], [10.334, 2.744, 24.799], [3.336, 0.301, 24.739], [8.588, 6.84, 24.373], [3.335, 2.742, 24.797], [2.649, 7.035, 15.727], [1.664, 9.915, 19.169], [1.588, 8.31, 22.975], [10.332, 5.551, 24.741], [3.339, 9.426, 23.272], [3.982, 1.378, 16.048], [10.401, 9.681, 21.06], [8.537, 6.496, 14.534], [1.51, 4.451, 19.183], [9.992, 5.836, 16.838], [0.509, 3.131, 13.973], [6.735, 9.088, 17.052], [1.023, 0.13, 16.467], [4.319, 6.416, 12.63], [0.289, 6.778, 14.392], [10.957, 9.044, 15.024], [1.794, 5.782, 13.114], [3.761, 7.368, 15.581], [6.824, 3.021, 18.648], [4.271, 2.536, 16.579], [7.148, 10.079, 16.6], [3.404, 9.28, 17.481], [8.011, 6.73, 17.63], [8.991, 6.268, 17.229], [1.539, 1.908, 18.974], [10.992, 9.484, 16.218], [0.051, 3.956, 14.654], [0.935, 2.3, 13.309]]}, "run_times": ["melt and quench of 2 cells with the learned potential PET-MAD, 64 runs (167 atoms): 2,798 to 6,594 s each on 4 vCPUs (AMD EPYC, Intel Xeon).", "r²SCAN relaxation, 121 runs (167 atoms): 194 to 1,022 s each on 16 vCPUs (AMD EPYC, Intel Xeon).", "HSE06 single point, 4 runs (167 atoms): 457 to 934 s each on 16 vCPUs (AMD EPYC, Intel Xeon)."]}